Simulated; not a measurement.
{"formula": "ScP", "space_group": "P6_3/mmc", "property": "optical response and colour of a metal", "method": {"name": "r²SCAN", "program": "dft", "known_error": "In our tests on 21 metals, its reflectance near 633 nm missed the measured one by 4 percentage points in the median, but by 19 to 28 in copper, TiN and AuAl₂, and in an earlier test by 38 in VN."}, "notes": ["The spectrum is that of independent particles, without local fields or spin–orbit coupling. The free electrons' damping isn't calculated, but taken as 0.1 eV. The transitions between bands are smeared by 0.1 eV, and their lifetimes, which would smooth peaks and dips, are left out.", "A reflectance is a flat surface's at normal incidence, and the colour is that of its mirror reflection in daylight. They and ε are means over polarisations. The film is free-standing and has that mean ε, and the sunlight is AM1.5G. The sphere is far smaller than the wavelength, and a value for a range is a mean over photon energy.", "The lowest plasmon is taken as the first energy at which ε₁ rises through zero with an ε₂ under 2, or under 5 if that zero is sharp. The strongest peak of energy loss can lie far higher. Over 8 eV ε₁ often grazes zero, so the plasmon can be many eV wide, and another zero could have counted. Its energy hasn't been tested against measurement."], "values": {"unscreened_plasma_energy_of_free_electrons_eV": 2.24, "least_unscreened_plasma_energy_over_polarisations_eV": 1.99, "polarisation_of_plasmon_and_onset": "across c", "lowest_plasmon_eV": 17.51, "interband_onset_eV": null, "reflectance_percent": {"450 nm": 40, "550 nm": 40, "633 nm": 42, "650 nm": 42}, "permittivity_at_633_nm": {"ε1": 9.6, "ε2": 14}, "interband_ε2": {"0.5 eV": 4.4, "0.75 eV": 1.9, "1 eV": 10, "1.25 eV": 13, "1.5 eV": 12, "2 eV": 13, "3 eV": 12, "5 eV": 8.3}, "colour_CIELAB": {"L*": 70, "a*": 1, "b*": 0, "C*": 1}, "sunlight_absorbed_by_an_opaque_piece_percent": 59, "daylight_through_a_10_nm_film_percent": 32, "width_of_hyperbolic_range_eV": 0.0, "absorption_of_a_small_sphere_in_water_um2_per_um3": {"400 to 700 nm": 12, "700 to 1350 nm": 4.0}, "mean_interband_ε2_from_800_to_2500_nm": 8.3}, "structure": {"cell": {"a": 3.747, "c": 12.592}, "sites": [["Sc", "4f", "1/3", "2/3", 0.6215], ["P", "2a", 0, 0, 0], ["P", "2c", "1/3", "2/3", 0.25]], "relaxed_in": "r²SCAN", "starting_structure": "a calculated one from the Alexandria database"}, "ground_state": {"method": "r²SCAN", "program": "dft", "energy_above_hull_meV_per_atom": 57, "magnetic_order": "none"}, "notes_on_the_results": {"notes": ["The free electrons' plasma energy is 2.24 eV (2.4 across c and 2.0 along c). The plasmon is given for light polarised across c, where the crystal conducts best. That polarisation's ε₁ first rises through zero at 0.56 eV, but with an ε₂ of 8.4 that is too damped to count as a plasmon. The lowest zero that is sharp, or has little loss, is the plasmon at 17.51 eV. By axis, the lowest plasmons are: none under 8 eV (a zero at 0.56 eV is too damped) across c and 0.47 eV along c.", "Up to 8 eV, the mean ε₂ of the transitions between bands has local peaks of 14 at 1.9 eV and 7.2 at 7.2 eV. For light polarised across c, the ε₂ of the transitions between bands is already over 1 at 0.3 eV, the lowest energy that is looked at, so no onset is given. A clear window, in which it stays under 1 just above the plasmon, is looked for only where the plasmon lies under 5 eV.", "At 633 nm, depending on the polarisation, it reflects 39% across c and 46% along c, a contrast of 7 points.", "The absorption of a small sphere of it in water has no strong, clear peak between 0.5 and 5 eV, but rises to 53 μm² per μm³ by 5 eV. The sphere's plasmon needs ε₁ near −3.5 and a small ε₂.", "From 4.72 eV to 5.56 eV, ε₁ is negative for one polarisation and positive for another, and that is the widest of several such stretches. But to count as hyperbolic it has to be larger in size than ε₂ in both, and no such range is 0.05 eV wide. Within that stretch it comes nearest at 5.40 eV, where ε is 1.1 + 7.9i across c and −1.0 + 6.8i along c.", "The remaining notes are on the crystal's structure and ground state.", "The crystal lies 57 meV per atom above another structure of this formula, a measured one (COD 2310238) in space group Fm-3m."]}, "run_times": {"this_property": ["r²SCAN single point with independent-particle optics (8 atoms, 576 k-points, 98 bands, k·p interpolation between the k-points): 40 s on 4 vCPUs (AMD EPYC)."]}}